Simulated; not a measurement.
{"formula": "CrSi", "space_group": "P2_13", "property": "relaxed structure and ground state", "method": {"name": "LDA", "program": "dft", "in_general": "The crystal is relaxed with density functional theory in a plane-wave PAW code, using LDA, the local density approximation, with spin. DFT starts from a learned potential's guess (PET-MAD or PET-OMat) where that lies near the starting structure, and from the starting structure too where the guess goes far. A few collinear magnetic orders are tried wherever a moment survives, and the relaxation keeps the starting symmetry unless such an order lowers it. All this is at 0 K, for perfectly ordered crystals, without zero-point energy, spin–orbit coupling, a Hubbard U or long-range dispersion forces.", "caveats": ["Its PAW files were made for PBE, and in tests two programs' LDA formation energies typically differed by 0.01 eV per atom, and by 0.02 in oxides."]}, "values": {"volume_Å3_per_atom": 11.5, "density_g_per_cm3": 5.78, "formation_energy_eV_per_atom": -0.359, "band_gap_eV": 0.0, "magnetic_order": "none"}, "structure": {"cell": {"a": 4.514}, "sites": [["Cr", "4a", 0.1122, 0.1122, 0.1122], ["Si", "4a", 0.4023, 0.4023, 0.4023]], "relaxed_in": "LDA", "starting_structure": "a measured one from the Crystallography Open Database", "before_relaxation": {"space_group": "P2_13", "cell": {"a": 4.62}, "sites": [["Cr", "4a", 0.114, 0.114, 0.114], ["Si", "4a", 0.404, 0.404, 0.404]]}}, "measured": ["Measured at an unlisted temperature: a = 4.620 Å (Arkiv foer Kemi, Mineralogi och Geologi, A 11, 1, 1934; COD 1010034). Cells that old were often given in kX units, and so may be 0.2% too short. The relaxed volume is 6.7% smaller. In the measured cell, the relaxed fractional coordinates put every atom within 0.02 Å of its measured place."], "notes_on_the_results": {"notes": ["Relaxed CrSi: space group P2_13, 8 atoms in the primitive cell, 11.50 Å³ per atom, 5.78 g/cm³", "Neighbours: Cr has 7 Si (1 at 2.27, 3 at 2.39 and 3 at 2.51 Å) and 6 Cr at 2.77 Å. Si has 7 Cr (1 at 2.27, 3 at 2.39 and 3 at 2.51 Å). The shortest Si–Si distance is 2.79 Å.", "Formation energy: −0.359 eV per atom, from bcc Cr (space group Im-3m) and Si (space group Fd-3m).", "Magnetism: no moments. No lower state came from starting with parallel or opposed spins.", "Band gap (LDA): none, so it is a metal. The density of states at the Fermi level, averaged over about 0.1 eV, is 1.05 per eV per atom."]}, "run_times": {"this_calculation": ["LDA single point, 10 runs: from 3 s (8 atoms, 5×5×5 k-mesh, spin-polarised) to 21 s (16 atoms, 6×6×6 k-mesh, spin-polarised, light settings) on 4 vCPUs (AMD EPYC), summing to 83 s.", "LDA single point, 8 runs (16 atoms, spin-polarised, light settings): from 6 s (6×6×6 k-mesh) to 22 s (216 k-points) on 16 vCPUs, summing to 78 s.", "LDA relaxation (8 atoms, 432 k-points, 5 steps): 6 s on 4 vCPUs (AMD EPYC).", "LDA single point with band energies (8 atoms, 432 k-points, bands at 162 k-points): 7 s on 4 vCPUs (AMD EPYC).", "Together these used 27 vCPU-minutes."]}}